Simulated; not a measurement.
{"material": "amorphous Ta₀.₇Ca₀.₃O₂.₀₅ on monolayer WS₂", "family": "amorphous insulators on monolayer channels", "design": {"channel": "WS2", "host": "Ta", "guest": "Ca", "share": 0.3, "nitrogen": 0}, "what": "one periodic stack of amorphous Ta₀.₇Ca₀.₃O₂.₀₅ and monolayer WS₂, with two interfaces", "formula": "Ca11Ta26W12H8O80S24", "method": "A stack is periodic, with one perfect trigonal prismatic sheet of 12 formula units between the two faces of a film of the insulator. The film was melted and quenched alone by the learned potential PET-MAD, with every mass set to 25 u, and four hydrogens on each face, which extra anions balance (two H₂O in an oxide). Restraints kept it within 21 Å, the anions apart, and each hydrogen on an anion near its face. That potential, with D3's dispersion, laid the sheet on the film and set the stack's height. Then r²SCAN+rVV10 relaxed its atoms for up to about eight steps at Γ, and r²SCAN at one other k-point lined up the sheet and the film's middle by the potentials at their atoms. The insulator's edges are medians over 6 cells of the glass alone, which PET-MAD quenched and r²SCAN relaxed. They are from PBE0 with 1/ε∞ of exact exchange, in one snapshot of PET-MAD's zero-point and 300 K vibrations. The sheet is cut from the 2H crystal, as r²SCAN+rVV10 relaxes that. Its edges are the free sheet's in HSE06, each moved as spin–orbit coupling moves r²SCAN's. The code is our DFT code, but for the crystal, the spin–orbit shifts and the glass's ε∞, which are VASP's.", "check_against_measurements": {"summary": "This method failed its check, against 20 barriers for holes by photoemission on MoS₂ and WS₂ of one or more layers. A change of insulator was 1.31 eV off (root mean square), where 0.5 was allowed and predicting no change gives 1.28. The values were 1.0 eV off, and the worst, one each of TiO₂ and ZnO, 2.5 eV. Three changes of channel on silica were 0.95 eV off, against 0.57. Six conduction edges by internal photoemission were from 0.4 eV too low to 1.4 eV too high. These figures are from before hydrogen was tethered to the anions in the melt. The channel's gap, which the barrier for electrons subtracts, is unchecked, as are the density, the permittivity and the bonds.", "properties": {}}, "caveats": ["The barriers rest on the dipoles of the film's faces, which the potential and the assumed amount of hydrogen set, and the standard errors leave that out. The potential feels no long-range field, and nothing keeps a film unpolarised. So a stack's barriers are for the film's middle, between faces whose own can differ by 2 eV. An insulator that is grown on a sheet may meet it quite differently, and its screening of the sheet's gap isn't included.", "A stack has a gap if r²SCAN gives it over 0.3 eV at its one k-point. The others are averaged in, and the mean is unsound if they are the majority.", "By our own rule, a cell is partly crystallised if its cations' strongest Bragg peak is over half a perfect crystal's. Glassy ones have 0.15 to 0.4 of it, and some lie between.", "The hybrid's gaps of these glasses can miss those of real films by about 2 eV either way. Silica's is 9.9 eV against a measured 8.9 (Afanas'ev and Stesmans, 2000).", "The quick quench leaves defects in some films, such as molecules of water, or silicon with under four anions."], "this_stack": {"electron_barrier_ev": 1.433, "hole_barrier_ev": 2.5, "r2scan_gap_at_one_k_point_ev": 2.483}, "mean_of_all_stacks": {"electron_barrier_ev": 1.362, "hole_barrier_ev": 2.572, "percent_with_a_gap": 100.0}, "partly_crystallised": false, "strongest_bragg_peak_of_the_cations": 0.222, "closest_pair_across_without_hydrogen": {"atoms": "S–O", "angstrom": 2.87}, "hydrogens_on_no_anion": 0, "quench_ps": 14.7, "structure_from_learned_potential": {"lattice_angstrom": [[10.97, 0.0, 0.0], [-5.485, 9.5, 0.0], [0.0, 0.0, 28.252]], "sites_fractional": [["W", 0.2064, 0.6833, 0.0499], ["S", 0.8731, 0.3495, 0.995], ["S", 0.873, 0.3507, 0.1054], ["W", 0.3742, 0.0169, 0.0495], ["S", 0.04, 0.6835, 0.9944], ["S", 0.04, 0.6845, 0.105], ["W", 0.2078, 0.1836, 0.0503], ["S", 0.8737, 0.8508, 0.9943], ["S", 0.8734, 0.8499, 0.1046], ["W", 0.3733, 0.5167, 0.0503], ["S", 0.0404, 0.1837, 0.9953], ["S", 0.0398, 0.1828, 0.1051], ["W", 0.5395, 0.8498, 0.0499], ["S", 0.2065, 0.5158, 0.9949], ["S", 0.2064, 0.5169, 0.1054], ["W", 0.5406, 0.3503, 0.0505], ["S", 0.207, 0.0177, 0.9944], ["S", 0.2081, 0.0165, 0.1043], ["W", 0.7065, 0.6838, 0.0494], ["S", 0.3748, 0.3506, 0.9956], ["S", 0.3734, 0.3503, 0.1057], ["W", 0.8725, 0.0159, 0.05], ["S", 0.5388, 0.6827, 0.9946], ["S", 0.5403, 0.6836, 0.1052], ["W", 0.7059, 0.1832, 0.0503], ["S", 0.3731, 0.8494, 0.9944], ["S", 0.3728, 0.8502, 0.1051], ["W", 0.8734, 0.5171, 0.0498], ["S", 0.5408, 0.1848, 0.9948], ["S", 0.5393, 0.1834, 0.1056], ["W", 0.0402, 0.8501, 0.0496], ["S", 0.7061, 0.5161, 0.9946], ["S", 0.7077, 0.5189, 0.1047], ["W", 0.0398, 0.3505, 0.0503], ["S", 0.7066, 0.017, 0.9949], ["S", 0.7066, 0.0164, 0.1054], ["O", 0.6589, 0.5804, 0.6386], ["O", 0.398, 0.6434, 0.7404], ["O", 0.1668, 0.992, 0.6335], ["Ta", 0.4425, 0.2313, 0.3879], ["O", 0.0724, 0.361, 0.8279], ["O", 0.9535, 0.963, 0.3652], ["Ta", 0.918, 0.478, 0.6922], ["Ca", 0.6764, 0.4004, 0.4818], ["O", 0.7552, 0.5785, 0.5447], ["O", 0.5374, 0.6251, 0.5626], ["O", 0.35, 0.4475, 0.6288], ["Ta", 0.6309, 0.9929, 0.3755], ["O", 0.2346, 0.3071, 0.9007], ["O", 0.8848, 0.6489, 0.3418], ["O", 0.1707, 0.9418, 0.2787], ["O", 0.941, 0.1942, 0.5534], ["Ca", 0.4202, 0.5348, 0.4422], ["Ta", 0.8134, 0.4609, 0.3552], ["Ta", 0.9221, 0.034, 0.3133], ["Ta", 0.3557, 0.7166, 0.3541], ["O", 0.5084, 0.4682, 0.2764], ["O", 0.7988, 0.8324, 0.583], ["O", 0.8641, 0.4685, 0.6222], ["O", 0.1348, 0.7795, 0.429], ["Ta", 0.1246, 0.3432, 0.5251], ["O", 0.261, 0.9127, 0.8028], ["O", 0.7481, 0.3496, 0.7181], ["O", 0.6625, 0.4448, 0.2087], ["O", 0.3901, 0.4822, 0.8151], ["O", 0.7946, 0.1341, 0.4153], ["Ta", 0.2129, 0.0464, 0.7699], ["O", 0.4577, 0.218, 0.4608], ["Ca", 0.3911, 0.9942, 0.3018], ["Ca", 0.3407, 0.9629, 0.4588], ["O", 0.5101, 0.886, 0.3212], ["Ta", 0.9613, 0.303, 0.4025], ["O", 0.0963, 0.1676, 0.2778], ["O", 0.4855, 0.3519, 0.5424], ["O", 0.1916, 0.2276, 0.5557], ["O", 0.2992, 0.5256, 0.5179], ["Ta", 0.1218, 0.6227, 0.4524], ["O", 0.0325, 0.4883, 0.742], ["O", 0.4344, 0.2189, 0.3188], ["Ca", 0.7579, 0.6464, 0.2723], ["O", 0.2768, 0.0617, 0.3931], ["O", 0.2507, 0.1593, 0.7147], ["O", 0.5238, 0.0761, 0.386], ["O", 0.06, 0.9807, 0.19], ["Ta", 0.8301, 0.8732, 0.752], ["O", 0.6412, 0.582, 0.4653], ["Ca", 0.877, 0.263, 0.7767], ["O", 0.4524, 0.2722, 0.6321], ["O", 0.0797, 0.2639, 0.371], ["Ta", 0.911, 0.5722, 0.5638], ["O", 0.6874, 0.7574, 0.7997], ["Ta", 0.5366, 0.9495, 0.6106], ["O", 0.8323, 0.0363, 0.7551], ["O", 0.8132, 0.3646, 0.5431], ["Ta", 0.5695, 0.2804, 0.7614], ["O", 0.1481, 0.1571, 0.8064], ["O", 0.9579, 0.7105, 0.2241], ["O", 0.042, 0.3678, 0.4676], ["O", 0.236, 0.7794, 0.3378], ["Ca", 0.0349, 0.9675, 0.56], ["O", 0.024, 0.6153, 0.5101], ["Ta", 0.8781, 0.2904, 0.594], ["O", 0.8893, 0.8516, 0.4956], ["O", 0.3007, 0.75, 0.4916], ["Ca", 0.285, 0.3618, 0.3206], ["O", 0.3569, 0.2051, 0.2232], ["O", 0.3839, 0.7382, 0.5993], ["O", 0.1972, 0.906, 0.7161], ["Ta", 0.7355, 0.7787, 0.6445], ["Ta", 0.5344, 0.3227, 0.2584], ["O", 0.7112, 0.4054, 0.2987], ["Ta", 0.3229, 0.2201, 0.5078], ["O", 0.1915, 0.6394, 0.8314], ["O", 0.5793, 0.7791, 0.4926], ["Ca", 0.2161, 0.5364, 0.6398], ["O", 0.5661, 0.1511, 0.2498], ["O", 0.401, 0.3742, 0.388], ["O", 0.2526, 0.5963, 0.4106], ["O", 0.5647, 0.4549, 0.7532], ["O", 0.7043, 0.1333, 0.6139], ["Ta", 0.4225, 0.7237, 0.5339], ["O", 0.6254, 0.866, 0.6467], ["O", 0.9071, 0.8813, 0.68], ["Ta", 0.7134, 0.7214, 0.5123], ["Ta", 0.0645, 0.8007, 0.6663], ["O", 0.9706, 0.3449, 0.6567], ["O", 0.243, 0.3036, 0.4712], ["Ca", 0.0826, 0.8574, 0.362], ["O", 0.4807, 0.1348, 0.7155], ["O", 0.6806, 0.2582, 0.8039], ["O", 0.6666, 0.7236, 0.7144], ["O", 0.9094, 0.3592, 0.3439], ["O", 0.5263, 0.812, 0.4024], ["O", 0.0836, 0.45, 0.572], ["O", 0.3945, 0.1864, 0.7969], ["O", 0.7725, 0.0676, 0.3258], ["O", 0.0027, 0.7456, 0.5992], ["O", 0.9065, 0.651, 0.699], ["O", 0.6597, 0.3689, 0.3973], ["Ta", 0.1681, 0.0726, 0.239], ["O", 0.5242, 0.9414, 0.5452], ["Ta", 0.5304, 0.6079, 0.766], ["O", 0.4053, 0.983, 0.6386], ["Ta", 0.4998, 0.4592, 0.6009], ["O", 0.0062, 0.9089, 0.7744], ["Ta", 0.2182, 0.3304, 0.8355], ["Ca", 0.2319, 0.7138, 0.7525], ["O", 0.2339, 0.0271, 0.5144], ["O", 0.8476, 0.8832, 0.2745], ["O", 0.133, 0.6732, 0.6681], ["O", 0.9472, 0.4912, 0.4174], ["Ta", 0.3449, 0.1103, 0.6657], ["O", 0.3311, 0.5781, 0.3152], ["H", 0.038, 0.7499, 0.2455], ["H", 0.9787, 0.7941, 0.2051], ["H", 0.6539, 0.1574, 0.2584], ["H", 0.7263, 0.4253, 0.1914], ["H", 0.1317, 0.5367, 0.8344], ["H", 0.1562, 0.6833, 0.8526], ["H", 0.3431, 0.9635, 0.8224], ["H", 0.1618, 0.2629, 0.9245]]}, "structure_after_r2scan": {"lattice_angstrom": [[10.97, 0.0, 0.0], [-5.485, 9.5, 0.0], [0.0, 0.0, 28.252]], "sites_fractional": [["W", 0.2393, 0.6911, 0.0482], ["S", 0.9061, 0.3573, 0.9928], ["S", 0.9056, 0.3584, 0.1039], ["W", 0.406, 0.0245, 0.0481], ["S", 0.0732, 0.6918, 0.9925], ["S", 0.0726, 0.6914, 0.1037], ["W", 0.2401, 0.1912, 0.0488], ["S", 0.906, 0.8582, 0.9924], ["S", 0.9041, 0.8556, 0.1034], ["W", 0.4058, 0.5242, 0.0485], ["S", 0.0721, 0.1908, 0.9938], ["S", 0.0722, 0.1907, 0.1041], ["W", 0.5724, 0.8576, 0.0483], ["S", 0.2391, 0.524, 0.9928], ["S", 0.2394, 0.5248, 0.104], ["W", 0.5728, 0.3577, 0.0484], ["S", 0.2394, 0.0252, 0.9927], ["S", 0.24, 0.024, 0.1038], ["W", 0.7389, 0.6909, 0.0476], ["S", 0.4067, 0.3579, 0.9932], ["S", 0.4067, 0.3581, 0.1043], ["W", 0.905, 0.0232, 0.0486], ["S", 0.5714, 0.6906, 0.9925], ["S", 0.5732, 0.6911, 0.1037], ["W", 0.7392, 0.191, 0.0484], ["S", 0.4059, 0.8577, 0.9927], ["S", 0.4058, 0.8578, 0.1038], ["W", 0.9064, 0.5247, 0.0478], ["S", 0.573, 0.1913, 0.9927], ["S", 0.5724, 0.1909, 0.104], ["W", 0.0725, 0.8581, 0.0482], ["S", 0.739, 0.5237, 0.9923], ["S", 0.7406, 0.5255, 0.103], ["W", 0.0726, 0.3583, 0.0486], ["S", 0.7391, 0.0243, 0.9929], ["S", 0.7387, 0.024, 0.104], ["O", 0.6436, 0.574, 0.6394], ["O", 0.3862, 0.6409, 0.7419], ["O", 0.1578, 0.9868, 0.633], ["Ta", 0.434, 0.2278, 0.386], ["O", 0.0819, 0.3642, 0.8326], ["O", 0.9623, 0.971, 0.372], ["Ta", 0.9005, 0.4693, 0.6933], ["Ca", 0.6619, 0.3962, 0.4823], ["O", 0.7366, 0.5701, 0.5463], ["O", 0.5212, 0.6171, 0.563], ["O", 0.335, 0.4378, 0.629], ["Ta", 0.6247, 0.997, 0.3745], ["O", 0.2395, 0.2809, 0.8981], ["O", 0.8794, 0.6494, 0.3425], ["O", 0.1723, 0.9405, 0.2775], ["O", 0.9273, 0.1899, 0.5522], ["Ca", 0.4006, 0.5217, 0.4427], ["Ta", 0.7999, 0.4604, 0.3556], ["Ta", 0.9359, 0.0466, 0.3202], ["Ta", 0.3494, 0.7194, 0.3551], ["O", 0.5027, 0.476, 0.2757], ["O", 0.7836, 0.8237, 0.5838], ["O", 0.854, 0.4646, 0.6223], ["O", 0.1257, 0.7738, 0.4288], ["Ta", 0.111, 0.3352, 0.5245], ["O", 0.2563, 0.9177, 0.8016], ["O", 0.7266, 0.3442, 0.7168], ["O", 0.6563, 0.4538, 0.2085], ["O", 0.3896, 0.4839, 0.8168], ["O", 0.7824, 0.1338, 0.4174], ["Ta", 0.2023, 0.0481, 0.7692], ["O", 0.4451, 0.212, 0.4608], ["Ca", 0.3926, 0.9976, 0.2987], ["Ca", 0.3293, 0.9551, 0.4605], ["O", 0.5059, 0.8822, 0.3213], ["Ta", 0.9468, 0.3004, 0.4019], ["O", 0.0998, 0.1753, 0.2797], ["O", 0.4703, 0.3434, 0.543], ["O", 0.1783, 0.2205, 0.5556], ["O", 0.2855, 0.5182, 0.5183], ["Ta", 0.1106, 0.6169, 0.4528], ["O", 0.0119, 0.4822, 0.7447], ["O", 0.4217, 0.2222, 0.3173], ["Ca", 0.7589, 0.6547, 0.2727], ["O", 0.2758, 0.0529, 0.393], ["O", 0.2338, 0.1561, 0.7132], ["O", 0.5316, 0.0963, 0.3765], ["O", 0.0582, 0.9802, 0.1886], ["Ta", 0.8218, 0.8742, 0.7528], ["O", 0.6225, 0.577, 0.467], ["Ca", 0.8747, 0.2644, 0.7835], ["O", 0.4433, 0.2667, 0.6334], ["O", 0.0593, 0.2559, 0.3677], ["Ta", 0.8959, 0.5682, 0.5638], ["O", 0.6782, 0.7592, 0.8005], ["Ta", 0.5247, 0.945, 0.6116], ["O", 0.8263, 0.0385, 0.7565], ["O", 0.7984, 0.36, 0.544], ["Ta", 0.5554, 0.2811, 0.7633], ["O", 0.1263, 0.1528, 0.802], ["O", 0.9484, 0.7076, 0.221], ["O", 0.033, 0.3669, 0.4666], ["O", 0.2311, 0.7802, 0.337], ["Ca", 0.023, 0.9627, 0.5608], ["O", 0.0037, 0.6075, 0.5091], ["Ta", 0.8667, 0.2876, 0.5939], ["O", 0.8778, 0.8422, 0.4972], ["O", 0.2826, 0.74, 0.4938], ["Ca", 0.284, 0.3654, 0.319], ["O", 0.3452, 0.2064, 0.2241], ["O", 0.3733, 0.7312, 0.6007], ["O", 0.1835, 0.903, 0.7161], ["Ta", 0.7232, 0.7726, 0.6459], ["Ta", 0.5242, 0.3289, 0.2567], ["O", 0.6988, 0.4106, 0.2993], ["Ta", 0.3098, 0.2118, 0.5075], ["O", 0.1856, 0.6407, 0.833], ["O", 0.5713, 0.783, 0.4958], ["Ca", 0.2025, 0.529, 0.6408], ["O", 0.5661, 0.1634, 0.2495], ["O", 0.3849, 0.3661, 0.3885], ["O", 0.2423, 0.5935, 0.4112], ["O", 0.5577, 0.4572, 0.7532], ["O", 0.693, 0.1279, 0.6128], ["Ta", 0.4092, 0.7175, 0.5354], ["O", 0.6157, 0.8631, 0.6471], ["O", 0.8975, 0.8777, 0.6803], ["Ta", 0.6998, 0.7172, 0.5137], ["Ta", 0.0522, 0.7945, 0.6666], ["O", 0.9564, 0.3406, 0.6577], ["O", 0.2262, 0.2933, 0.4712], ["Ca", 0.0793, 0.8557, 0.3603], ["O", 0.4564, 0.1281, 0.7207], ["O", 0.6689, 0.2604, 0.8049], ["O", 0.6576, 0.724, 0.7152], ["O", 0.8858, 0.3486, 0.3439], ["O", 0.5069, 0.8254, 0.4064], ["O", 0.0712, 0.4427, 0.5724], ["O", 0.3769, 0.1998, 0.7991], ["O", 0.7699, 0.0561, 0.3272], ["O", 0.9904, 0.7411, 0.5994], ["O", 0.8914, 0.6441, 0.6979], ["O", 0.647, 0.3746, 0.3984], ["Ta", 0.1565, 0.0679, 0.2398], ["O", 0.5017, 0.9354, 0.5464], ["Ta", 0.521, 0.6085, 0.7675], ["O", 0.3978, 0.9781, 0.6429], ["Ta", 0.486, 0.4518, 0.6013], ["O", 0.9958, 0.9024, 0.7744], ["Ta", 0.2212, 0.3222, 0.8353], ["Ca", 0.2192, 0.712, 0.7544], ["O", 0.2217, 0.0194, 0.5151], ["O", 0.8818, 0.8989, 0.2792], ["O", 0.1209, 0.6678, 0.6695], ["O", 0.9369, 0.4869, 0.4164], ["Ta", 0.3315, 0.1046, 0.6665], ["O", 0.3272, 0.5796, 0.3173], ["H", 0.0312, 0.7418, 0.2409], ["H", 0.9718, 0.7937, 0.2028], ["H", 0.6583, 0.1793, 0.2574], ["H", 0.7254, 0.4412, 0.1917], ["H", 0.1403, 0.5377, 0.8373], ["H", 0.1478, 0.6769, 0.8561], ["H", 0.3302, 0.9636, 0.8246], ["H", 0.1721, 0.245, 0.9239]]}, "definitions": "The barrier for holes is the channel's valence edge less the insulator's, and that for electrons is the insulator's conduction edge less the channel's. By our own rule, the glass's valence edge passes over one filled level for every 20 anions, which in oxides usually puts it 0.2 to 0.7 eV under the highest, and with nitrogen can put it further. Its conduction edge passes over up to as many empty levels that are spread over fewer than ten atoms.", "run_times": ["r²SCAN and HSE06 on the channel in our DFT code, 2 runs (3 to 12 atoms): 22 to 28 s each on 16 vCPUs (AMD EPYC, Intel Xeon).", "melt, quench and vibrations of the glass with PET-MAD, 6 runs (104 atoms): 1,608 to 1,800 s each on 4 vCPUs (AMD EPYC).", "r²SCAN relaxation of the glass in our DFT code, 6 runs (104 atoms): 127 to 1,175 s each on 16 vCPUs (AMD EPYC, Intel Xeon).", "levels of the glass in our DFT code, once with HSE06 and twice with dielectric-dependent PBE0, 6 runs (104 atoms): 307 to 960 s each on 16 vCPUs (AMD EPYC, Intel Xeon).", "melt and quench of the film with PET-MAD, 16 runs (125 atoms): 1,939 to 2,838 s each on 4 vCPUs (AMD EPYC).", "relaxation of the sheet on the film with PET-MAD and D3, 16 runs (161 atoms): 454 to 661 s each on 4 vCPUs (AMD EPYC).", "r²SCAN+rVV10 relaxation of the stack in our DFT code, 16 runs (161 atoms): 71 to 257 s each on 16 vCPUs (AMD EPYC, Intel Xeon)."]}